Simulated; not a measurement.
{"formula": "Li4RuIrO6", "space_group": "C2", "property": "a calculation that gave no result", "of": {"calculation": "a fit to the energies of spin orders", "settings": {"transition": "Néel"}}, "method": {"name": "a fit to the energies of spin orders, for the crystal as relaxed in r²SCAN", "program": "The DFT code for the ground state"}, "notes": ["The remaining notes are on the crystal's structure and ground state.", "The ground state's two gaps alone don't show whether spin–orbit coupling has inverted the bands.", "With spin–orbit coupling a gap in r²SCAN is usually too narrow, unless the bands are inverted, so it needn't be nearer the real one than the gap without.", "The magnetic orders were compared without spin–orbit coupling, which is strong on Ru and Ir, and can change which is lowest.", "r²SCAN can choose the wrong magnetic order, or give one to a crystal that really has none."], "caution": "The crystal's structure or ground state is in some doubt; see the notes after the results.", "structure": {"cell": {"a": 5.054, "b": 8.748, "c": 5.123, "beta": 109.17}, "sites": [["Li", "2a", 0, 0, 0], ["Li", "2a", 0, 0.3185, 0], ["Li", "2a", 0, 0.6582, 0], ["Li", "2b", 0, 0.1585, 0.5], ["Ru", "2b", 0, 0.8254, 0.5], ["Ir", "2b", 0, 0.4918, 0.5], ["O", "4c", 0.2381, 0.6626, 0.7381], ["O", "4c", 0.2435, 0.9854, 0.7373], ["O", "4c", 0.2444, 0.8271, 0.2644]], "relaxed_in": "r²SCAN", "starting_structure": "a calculated one from the Open Quantum Materials Database"}, "ground_state": {"method": "r²SCAN", "program": "dft", "energy_above_hull_meV_per_atom": 17, "magnetic_order": "antiferromagnetic"}, "notes_on_the_results": {"notes": ["The calculation in r²SCAN gave no ordering temperature. The couplings were to be fitted to the energies of collinear orders. 15 runs were made, in cells of up to 24 atoms, of which 9 are left out, for moments that changed their sizes or directions. The k-meshes have 90 to 192 points. That leaves too few to fix the couplings, so there are no values. Spins that turn over or change size with their order don't follow a Heisenberg model.", "The remaining notes are on the crystal's structure and ground state.", "Without a U, the gap in r²SCAN of a compound with moments on an open d shell can be several times too narrow."]}, "run_times": {"this_calculation": ["r²SCAN single point, 13 runs (24 atoms, spin-polarised): from 14 s to 32 s (both of those: 90 k-points) on 16 vCPUs (Intel Xeon), summing to 4.4 min.", "r²SCAN single point, 2 runs (12 atoms, 192 k-points, spin-polarised): 29 s each on 4 vCPUs (Intel Xeon).", "Together these used 74 vCPU-minutes."]}}